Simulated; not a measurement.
{"formula": "Bi3GaS6", "space_group": "Cmc2_1", "property": "point defect", "of": {"defect": "S vacancy", "site": ["S", "8b", 0.1608, 0.028, 0.2877]}, "method": {"name": "HSE06 supercell at one k-point, with the atoms held where r²SCAN+rVV10 left them after a search in PBEsol, and corrected for its size", "program": "VASP 6.6.1, with our DFT code for the band gap and the permittivities, and pydefect 0.10.1 for the correction", "known_error": "Seven anion vacancies' levels were 0.5 eV from measured ones on average."}, "notes": ["The remaining notes are on the crystal's structure and ground state.", "Without spin–orbit coupling, the gap in r²SCAN+rVV10 of a compound of Pb, Bi or Po can be far wider than the real one, as it is in PbTe and Bi₂Te₃.", "With spin–orbit coupling a gap in r²SCAN+rVV10 is usually too narrow, so it needn't be nearer the real one than the gap without."], "caution": "Some of these results are doubtful; see the notes after them.", "structure": {"cell": {"a": 10.984, "b": 13.597, "c": 6.538}, "sites": [["Bi", "4a", 0, 0.1019, 0], ["Bi", "8b", 0.1861, 0.3959, 0.0706], ["Ga", "4a", 0, 0.3022, 0.6146], ["S", "4a", 0, 0.2798, 0.2744], ["S", "4a", 0, 0.4553, 0.7572], ["S", "8b", 0.1608, 0.028, 0.2877], ["S", "8b", 0.1639, 0.2353, 0.7826]], "relaxed_in": "r²SCAN+rVV10", "starting_structure": "a calculated one from the Alexandria database"}, "values": {"host_band_gap_eV": 2.14, "stable_charges": [2, 0], "further_charges_may_be_stable": true, "transition_levels": [{"charges": "+2/0", "above_valence_band_eV": 1.6, "below_conduction_band_eV": 0.54}]}, "ground_state": {"method": "r²SCAN+rVV10", "program": "our DFT code", "energy_above_hull_meV_per_atom": 34, "magnetic_order": "none"}, "notes_on_the_results": {"notes": ["Charges from +2 to 0 were calculated, in a supercell of 60 atoms whose images lie 10.9 Å apart. There, at one mean-value k-point, away from Γ, VASP relaxed nine defect structures with PBEsol, and then, with r²SCAN+rVV10, the best at each charge that the defect held. A relaxation stops, often at its first step in the second functional, once it is predicted to gain under 4 meV more in the first or 8 meV in the second, and that gain is counted. One that runs out of steps may have up to 50 meV left. The size correction (after Kumagai and Oba) uses a static permittivity of 40 to 90 by axis. Of three sites it is on the one that is lowest at a charge of +2, by 0.81 and 0.84 eV in PBEsol. Its other charges were started only there, and on another site its levels may differ. Of the four sites that S has, only three were calculated.", "VASP then ran HSE06 on two of the defect's structures and on the perfect cell, with the atoms held. Those are the states that were stable in r²SCAN or might become so, and the hybrid hasn't tested any other charge. The valence-band top is the perfect cell's highest level, moved by r²SCAN's step from its k-point to the true top, and the gap of 2.1 eV is HSE06's by our DFT code. These values leave out spin–orbit coupling, which narrows the ground state's gap by 0.51 eV.", "As the Fermi level rises through the gap, the defect's charge seems to go from +2 to 0. (+2/0) lies 1.60 eV above the valence-band top and 0.54 eV below the conduction-band bottom. It takes more than one electron at once (negative U), and there the charge +1 lies 0.54 eV higher by a hydrogen-like estimate. No negative state was found to be stable in the gap.", "Counting from the valence-band top, the study from r²SCAN+rVV10's energies, in the same gap, has (+2/0) at 1.59 eV.", "At a charge of +2, its 4 nearest Bi (at first 2.71 to 2.86 Å away) move about 0.3 Å outwards. At a charge of 0, its 4 nearest Bi (at first 2.71 to 2.86 Å away) move by up to 0.4 Å outwards and 0.3 Å inwards.", "No run was made at a negative charge, since the search stops where PBEsol shows no level of the defect's own for more electrons, so such a state isn't ruled out.", "The study in r²SCAN has these doubts, which the hybrid hasn't tested. A separate search, for the crystal's doping limits, found this defect lower, with a formation energy at the valence-band top of 3.16 eV at a charge of −1 and 4.61 eV at −2, though perhaps on another site. So a stable charge or a level may be missing or wrong here."]}, "run_times": {"this_property": ["Our DFT code, r²SCAN single point, 2 runs (20 atoms): 16 s (24 k-points) and 53 s (90 k-points) on 4 vCPUs (AMD EPYC).", "Our DFT code, r²SCAN single point with band energies, 2 runs (20 atoms, 24 k-points): 20 s (bands at 36 k-points) and 21 s (bands at 50 k-points) on 16 vCPUs (AMD EPYC).", "Our DFT code, r²SCAN single point with band energies (20 atoms, 24 k-points, bands at 7 k-points): 23 s on 4 vCPUs (AMD EPYC).", "Our DFT code, HSE06 single point with band energies (20 atoms, 36 k-points, bands at 6 k-points): 2.6 min on 32 vCPUs (Intel Xeon).", "Our DFT code, r²SCAN single point with band energies (20 atoms, 54 k-points, bands at 4 k-points): 37 s on 4 vCPUs (Intel Xeon).", "Our DFT code, r²SCAN DFPT Γ-point phonons, permittivity and Born charges with their ground state (20 atoms, 36 k-points, further k-points of its own for the field's response): 2.5 min on 16 vCPUs (Intel Xeon).", "Our DFT code, r²SCAN DFPT Γ-point phonons with their ground state (20 atoms, 120 k-points): 8.0 min on 16 vCPUs (Intel Xeon).", "pydefect, finite-size charge corrections, 9 runs: 2 to 5 s each on 4 vCPUs, summing to 28 s.", "Its runs, timed or not, include those on the perfect crystal, and the semilocal search for the defect's structures."]}}